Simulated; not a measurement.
{"formula": "Fr2KPuBr6", "space_group": "Fm-3m", "property": "magnetic ground state among collinear orders", "method": {"name": "r²SCAN+rVV10", "program": "dft", "known_error": "On compounds of Ce, Yb and the actinides in our tests, it told rightly whether a magnet has a net moment or is an antiferromagnet in 29 of 41, and gave moments to 30 of 43 that have no magnetic order."}, "notes": ["The moments are spins alone, and a site's is that within a sphere whose radius is about 0.4 of its atom's shortest bond.", "The values with spin–orbit coupling rest on a further run, with no atom moved and the spins started along c. All the others leave it out. A small change in an actinide's spin doesn't show that the coupling matters little.", "Nearly all the compounds of Fr from which the hull is built are copies of like elements' compounds, so a missing competing phase is likelier than usual.", "A partly filled 5f shell has several states in r²SCAN, and a calculation can end in one that is up to 0.1 eV per atom above the lowest, with another gap and another ranking of the magnetic orders.", "The moments on plutonium are the spins alone, without the orbital moment, which opposes the spin and is usually as large or larger. The real moments on plutonium, and their order, may be quite different, or they may vanish. With five 5f electrons plutonium's real moment is about 1 μB at most, and with six it is zero, so a larger spin here doesn't mean a larger real moment.", "r²SCAN puts the filled 5f levels of plutonium too high and the empty ones too low, so the real gap may be much wider than r²SCAN's, as it was by 1.5 to 2 eV in our tests of three dioxides.", "With spin–orbit coupling a gap in r²SCAN+rVV10 is usually too narrow, so it needn't be nearer the real one than the gap without."], "caution": "Some of these results are doubtful; see the notes after them.", "values": {"magnetic_order": "ferromagnetic", "kind_of_order_is_decided_in_this_method": false, "net_moment_μB_per_formula_unit": 5.0, "magnetisation_T": 0.14, "site_moments_μB": {"Pu": 4.78}, "with_spin_orbit": {"sizes_of_spin_moments_μB": {"Pu": 4.61}, "net_spin_moment_μB_per_formula_unit": 4.85}, "without_it_on_the_same_k_points": {"sizes_of_spin_moments_μB": {"Pu": 4.78}, "net_spin_moment_μB_per_formula_unit": 5.0}, "list_of_orders_from_another_structure_or_filling": [{"order": "parallel spins", "energy_meV_per_magnetic_atom": 0}, {"order": "spins opposed in none of the Pu–Pu pairs at 8.34 Å and all at 8.35 Å", "energy_meV_per_magnetic_atom": 0.2}, {"order": "spins opposed in all of the Pu–Pu pairs at 8.34 Å and half at 8.35 Å", "energy_meV_per_magnetic_atom": 0.2}, {"order": "spins opposed in half of the Pu–Pu pairs at 8.34 Å and half at 8.35 Å", "energy_meV_per_magnetic_atom": 0.9}]}, "structure": {"cell": {"a": 11.805}, "sites": [["Fr", "8c", 0.25, 0.25, 0.25], ["K", "4a", 0, 0, 0], ["Pu", "4b", 0.5, 0.5, 0.5], ["Br", "24e", 0.2593, 0, 0]], "relaxed_in": "r²SCAN+rVV10", "starting_structure": "a guess, made by putting other elements into another crystal's structure, with its cell estimated from like compounds, by learned potentials and a fit to DFT's volumes"}, "ground_state": {"method": "r²SCAN+rVV10", "program": "dft", "energy_above_hull_meV_per_atom": 12}, "notes_on_the_results": {"notes": ["By their coarse meshes of k-points, the list's energies can be several meV off.", "The runs in the list of orders had another structure, spin state or filling of the orbitals than the ground state, so their energies don't measure the coupling of its spins.", "The magnetic order is undecided, since the lowest states are too close to rank with confidence. One of them has opposed spins and no net moment, and the values are for another. The spins lie 8.3 Å or more apart and hardly couple, so they would be paramagnetic at all but the lowest temperatures.", "This is the lowest state found from 11 collinear starts. The list's distances and energies, per Pu, are from rougher runs with fewer k-points, on one structure close to the final one. With the two compared states relaxed and with the full k-points, the best other state (spins opposed in all of the pairs at 8.34 Å and half at 8.35 Å) lies 0.2 meV per Pu higher.", "Parallel spins gain 581 meV per Pu on leaving the crystal's symmetry, under which the electrons share a degenerate level's orbitals equally. That comes from filling some of those orbitals rather than others, together with the distortion, and mostly from the filling if the atoms hardly move.", "Spin–orbit coupling, which the search of orders leaves out, splits an f shell's levels by itself, so the real crystal may gain nothing by distorting.", "A distortion to a lower symmetry strains the crystal by up to 0.3%, which is averaged out in the structure that is given."]}}